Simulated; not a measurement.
{"compound": "Zn(tmeda)(C3H9SiTe)2", "formula": "C12H34N2Si2Te2Zn", "g_per_mol": 583.2, "ligands_with_charges_guessed_from_their_bond_lengths": {"tmeda": "CN(C)CCN(C)C, bound by 2 N", "C3H9SiTe": "C[Si](C)(C)[Te-], bound by 1 Te"}, "crystal": "The start is a measured structure (at 200 K, DeGroot and Corrigan, 2005, doi:10.1021/om050088v; COD 4075814). Some of its sites were disordered, and only one of each was kept. As it's used here, it's in P2_1/c and is made of molecules, with 4 C12H34N2Si2Te2Zn in a primitive cell.", "method": "Plane-wave PAW DFT in VASP 6.6.1, at 520 eV, without spin–orbit coupling. rev-vdW-DF2 relaxed the crystal, with its cell and in its starting symmetry unless a mode at Γ proved clearly unstable, and the free molecule. r²SCAN-D4, r²SCAN+rVV10 and, in all but the dearest crystals, PBE0-D4 are single points on those structures. The compound is taken to stay this crystal and to evaporate whole: melting, other crystal forms, the loss of a ligand and decomposition weren't calculated, so a value doesn't show that it can be sublimed. Each molecule is in a cube that keeps it over 9 Å from its images, with a dipole correction. The crystal's k-mesh is 2×1×1 for its energies, in a primitive cell of 8.2×14.7×19.3 Å, and repeats over at least 10.5 Å for its relaxation. PBE0's exact exchange is cut off at 7 Å in both phases. No larger or smaller molecule was tried in the vapour. Its vibrations weren't calculated, so it has no vapour pressure, and the crystal's stability is untested.", "known_errors": ["In a check against measurements, rev-vdW-DF2 met our marks for enthalpies and temperatures, but missed our mark for changes between like compounds. They're mostly halides, carbonyls, cyclopentadienyls and β-diketonates, with no amide or alkoxide. Some vibrations, single points and gases' shapes were redone after its first scores.", "On 69 measured crystals the enthalpy's mean error was 13% in rev-vdW-DF2, 13% in r²SCAN-D4, 19% in r²SCAN+rVV10 and 11% in PBE0-D4, with biases of +8%, +3%, +17% and +3%. Part of that is the measurements', as two of one compound differ by 13% on average, in the 39 that have several. In rev-vdW-DF2 the change between 92 like pairs was off by 14 kJ/mol (81% of its mean size), with the right sign in 40 of the 53 changes of 10 kJ/mol or more.", "On 29, the kelvins at which a measured pressure is reached were off by 8%, 12%, 8% and 12%, in that order of methods, and the pressures by a mean 1.0, 1.6, 1.0 and 1.7 powers of ten. For the 16 metal-organics, hypothetical packings included, log10 of the calculated pressure over the measured one averaged +1.2, +1.9, +0.1 and +2.4, and 9 M(acac)3's entropies of sublimation were 12 to 20% too high, which r²SCAN+rVV10's high enthalpies offset.", "Hypothetical packings were off by 24% in 25 enthalpies and 15% in 6 temperatures, in rev-vdW-DF2. The worst temperature, ZrBr4's, was off by -44%.", "A second DFT program, our DFT code, repeated 44 early crystals' static energies on the same structures. It differed by a mean 1.5% in r²SCAN+rVV10, but was always lower in rev-vdW-DF2: by 4 to 7% for compounds with carbon, and by up to 18% for halides.", "In small crystals, 680 eV (six tested) or finer grids (five) moved the static energies by 0.6% at most. Another 3 Å on the least vacuum and the mesh's least repeat (eleven) moved them by up to 0.3%, or 2% in SbI3. A larger cell for the vibrations moved six crystals' entropies by up to 1.6%, and their lowest optical modes by up to 7%, but in 39 whose first cell had forces of over 0.04 eV/Å it moved the entropy by up to 6%, and in 17 of those a low mode by 10 to 58%. ", "For a random 30 early molecules of over 35 atoms, a longer search of the gas's shapes, from another seed, gained at most 0.6 kJ/mol (0.3% of the static energy). "], "spin": {"net_unpaired_electrons": "0", "about": "No other spin of the crystal's own molecule was calculated."}, "sublimation": [{"change": "Zn(tmeda)(C3H9SiTe)2, crystal → Zn(tmeda)(C3H9SiTe)2, gas", "static_energy_kJ_per_mol": {"rev-vdW-DF2": 141.6, "r²SCAN-D4": 127.9, "r²SCAN+rVV10": 141.8, "PBE0-D4": 131.0, "range": "13.9 kJ/mol, 10% of their mean size"}, "enthalpy_at_298_K_kJ_per_mol_guessed_as_2RT_less": {"rev-vdW-DF2": 136.6, "r²SCAN-D4": 122.9, "r²SCAN+rVV10": 136.9, "PBE0-D4": 126.0, "range": "14.0 kJ/mol, 11% of their mean size"}}], "parts_of_the_first_static_energy_kJ_per_mol": {"parting_the_rigid_molecules_in_rev-vdW-DF2": 147.2, "their_relaxing_in_the_gas_in_rev-vdW-DF2": -5.7, "the_D4_term_of_r²SCAN-D4": 76.1, "the_D4_term_of_PBE0-D4": 122.1}, "in_rev-vdW-DF2": {"mean_bonds_Å": {"measured": {"Zn–Te": 2.573, "Zn–N": 2.17}, "relaxed_crystal": {"Zn–Te": 2.593, "Zn–N": 2.206}, "gas": {"Zn–Te": 2.571, "Zn–N": 2.268}}, "crystal": {"density_g_per_cm3": 1.684, "short_contacts_between_molecules_Å": {"H···H": 2.22, "C···H": 2.85, "C···C": 3.47}, "space_group": "P2_1/c", "hall_symbol": "-P 2ybc", "cell_Å_and_degrees": [8.169, 14.655, 20.365, 90.0, 109.311, 90.0], "fractional_sites": "Te 0.0689 0.8532 0.7909; Te 0.1817 0.8347 0.5778; Zn 0.0566 0.9056 0.6678; Si 0.3944 0.8528 0.8491; Si 0.1148 0.6698 0.5939; N 0.7837 0.9407 0.6139; N 0.1014 0.0546 0.6662; C 0.6818 0.9415 0.6616; C 0.6969 0.8802 0.5547; C 0.2021 0.0902 0.7357; C 0.1902 0.0800 0.6165; C 0.7988 0.0335 0.5877; C 0.9228 0.0930 0.6432; C 0.4575 0.7470 0.9045; C 0.5158 0.8538 0.7851; C 0.4634 0.9550 0.9077; C 0.1546 0.6077 0.5197; C 0.2647 0.6256 0.6798; C 0.8851 0.6493 0.5916; H 0.5479 0.9653 0.6341; H 0.7434 0.9851 0.7069; H 0.6743 0.8718 0.6803; H 0.5686 0.9083 0.5239; H 0.6765 0.8127 0.5742; H 0.7792 0.8725 0.5218; H 0.2075 0.1657 0.7352; H 0.1422 0.0673 0.7739; H 0.3348 0.0627 0.7508; H 0.2057 0.1551 0.6155; H 0.1147 0.0571 0.5637; H 0.3187 0.0475 0.6321; H 0.6695 0.0664 0.5684; H 0.8445 0.0268 0.5427; H 0.9229 0.1632 0.6232; H 0.8812 0.0983 0.6893; H 0.5980 0.7488 0.9339; H 0.4309 0.6850 0.8719; H 0.3874 0.7417 0.9423; H 0.6571 0.8518 0.8134; H 0.4878 0.9165 0.7534; H 0.4809 0.7957 0.7488; H 0.6031 0.9499 0.9376; H 0.4420 0.0194 0.8782; H 0.3923 0.9591 0.9451; H 0.1376 0.5335 0.5239; H 0.2880 0.6199 0.5201; H 0.0650 0.6307 0.4689; H 0.2404 0.5521 0.6847; H 0.2421 0.6628 0.7231; H 0.4016 0.6348 0.6839; H 0.8687 0.5758 0.6002; H 0.7895 0.6685 0.5411; H 0.8566 0.6878 0.6330"}, "gas": {"Zn(tmeda)(C3H9SiTe)2": {"search": "The learned potential OrbMol-v2 relaxed 32 shaken starts, with any groups turned, and no other isomer tried. DFT relaxed the shape that it has in the crystal's start, and the potential's lowest. They ended within 0.3 kJ/mol.", "ligand_atoms_at_bonding_distance": "Zn has 2 N and 2 Te", "dipole_D": 6.11, "structure_Å": "Te -1.462 -1.778 0.209; Te 1.792 1.590 -0.528; Zn -0.476 0.598 0.156; Si 0.222 -2.861 1.754; Si 2.148 -0.040 -2.421; N -2.122 1.867 -0.765; N -1.086 1.698 2.038; C -3.344 1.079 -1.008; C -1.693 2.500 -2.026; C -1.271 0.780 3.175; C -0.093 2.727 2.394; C -2.350 2.901 0.266; C -2.382 2.307 1.667; C 0.800 -4.465 0.953; C 1.715 -1.775 2.123; C -0.638 -3.283 3.381; C 0.662 -0.096 -3.582; C 3.659 0.565 -3.369; C 2.453 -1.783 -1.779; H -4.163 1.730 -1.375; H -3.665 0.566 -0.092; H -3.131 0.308 -1.761; H -2.452 3.225 -2.380; H -1.557 1.725 -2.791; H -0.728 3.004 -1.873; H -1.934 -0.044 2.875; H -0.298 0.356 3.460; H -1.695 1.313 4.049; H 0.867 2.241 2.614; H -0.427 3.303 3.280; H 0.070 3.415 1.554; H -3.298 3.443 0.070; H -1.534 3.636 0.183; H -2.664 3.092 2.399; H -3.146 1.517 1.727; H 1.468 -5.014 1.638; H 1.349 -4.270 0.020; H -0.055 -5.116 0.712; H 1.444 -0.890 2.720; H 2.204 -1.410 1.208; H 2.451 -2.358 2.703; H 0.054 -3.820 4.052; H -0.985 -2.378 3.902; H -1.515 -3.926 3.208; H 0.865 -0.787 -4.418; H 0.443 0.897 -4.004; H -0.230 -0.465 -3.051; H 4.547 0.599 -2.720; H 3.496 1.576 -3.774; H 3.877 -0.112 -4.213; H 2.661 -2.465 -2.622; H 1.558 -2.153 -1.254; H 3.308 -1.817 -1.087"}}}, "run_times": ["r²SCAN single point on a molecule, to choose its spin, in VASP (53 atoms): 70 s on 16 vCPUs (AMD EPYC).", "rev-vdW-DF2 relaxation of a crystal and its cell in VASP (212 atoms): 1,085 s on 32 vCPUs (AMD EPYC).", "single points on a crystal, up to r²SCAN+rVV10, in VASP (212 atoms): 767 s on 32 vCPUs (AMD EPYC).", "single points on a crystal, up to PBE0, in VASP (212 atoms): 3,200 s on 32 vCPUs (AMD EPYC).", "rev-vdW-DF2 single point on a molecule in its crystal's shape, in VASP (53 atoms): 183 s on 16 vCPUs (AMD EPYC).", "a search of a molecule's shapes, with the learned potential OrbMol-v2 (53 atoms): 114 s on 8 vCPUs (AMD EPYC).", "rev-vdW-DF2 relaxation of a molecule in VASP, 2 runs (53 atoms): 855 to 893 s each on 16 vCPUs (AMD EPYC).", "single points on a molecule, up to r²SCAN+rVV10, in VASP (53 atoms): 621 s on 16 vCPUs (AMD EPYC).", "single points on a molecule, up to PBE0, in VASP (53 atoms): 397 s on 16 vCPUs (AMD EPYC)."]}